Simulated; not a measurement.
{"material": "amorphous Ca₂Ta₂O₇ on 4H-SiC", "family": "amorphous insulators on GaN and silicon carbide", "design": {"channel": "4H-SiC", "host": "Ta", "guest": "Ca", "share": 0.5, "nitrogen": 0}, "what": "one periodic stack of amorphous Ca₂Ta₂O₇ and 4H-SiC(0001), with two interfaces", "formula": "Ca18Ta18C120H24O75Si120", "method": "Quenched from the melt with the learned potential PET-MAD, and partly relaxed in r²SCAN with the channel's inner planes held. The barriers use this stack's line-up, HSE06 edges for the channel, and dielectric-dependent PBE0 edges for the vibrating glass. The channel is two mirrored halves, whose backs are capped with hydrogen and face each other across a gap.", "check_against_measurements": {"summary": "Barriers for holes were compared with 18 photoemission values from three groups, mostly of simple oxides on GaN. A change of insulator within one group's values was 0.63 eV off, against 1.03 eV for predicting no change, but among the metal oxides alone it was hardly better than predicting no change. Barriers for electrons failed the same check (1.6 eV off, no better than no change), and oxynitrides, the interface's own dipole and the other properties are unchecked.", "properties": {"barrier for holes": {"bar": "missed, with an error in a change of 0.63 eV, where 0.5 was allowed and predicting no change gives 1.03", "least_change_taken_as_resolved": "0.65 eV"}}, "failed": {"barrier for electrons": "an error in a change of 1.63 eV, against a bar of 0.50 and 1.60 for predicting no change"}}, "known_limit": "Against 12 measured cases on GaN and SiC, ten of this method's conduction edges were within about 0.8 eV, as often high as low. MgO's was about 3 eV too low, and that of an oxide of Al and Ti 1.5 eV too high. So a change in the barrier for electrons between insulators was no better than predicting none.", "caveats": ["By our own rule, a cell is partly crystallised if its cations' strongest Bragg peak is over half a perfect crystal's. Glassy ones have 0.15 to 0.4 of it, and some lie between.", "The hybrid's gaps of these glasses can miss those of real films by about 2 eV either way. Silica's is 9.9 eV against a measured 8.9 (Afanas'ev and Stesmans, 2000), and MgO's barriers on GaN are 2.3 eV for holes and 0.1 for electrons, against a measured 1.2 and 2.8 (Supardan and colleagues, 2019)."], "quench_ps": 13.8, "partly_crystallised": false, "strongest_bragg_peak_of_the_cations": 0.195, "barriers_ev": {"electrons": 1.116, "holes": 2.091}, "r2scan_gap_at_one_k_point_ev": 1.92, "largest_force_left_ev_angstrom": 0.345, "structure_from_learned_potential": {"lattice_angstrom": [[9.228, 5.328, 0.0], [-9.228, 5.328, 0.0], [0.0, 0.0, 47.489]], "sites_fractional": [["Si", 0.0041, 0.5007, 0.5773], ["Si", 0.1651, 0.8282, 0.5785], ["Si", 0.0027, 0.9985, 0.5795], ["Si", 0.1691, 0.3349, 0.5767], ["Si", 0.3318, 0.6652, 0.5759], ["Si", 0.3321, 0.1702, 0.5779], ["Si", 0.5015, 0.5012, 0.5757], ["Si", 0.6695, 0.8349, 0.5795], ["Si", 0.4992, 0.0, 0.5691], ["Si", 0.6601, 0.3309, 0.5775], ["Si", 0.8335, 0.6647, 0.5792], ["Si", 0.8341, 0.1676, 0.5795], ["C", 0.1677, 0.6672, 0.5633], ["C", 0.3307, 0.9998, 0.5649], ["C", 0.1667, 0.1665, 0.564], ["C", 0.335, 0.5018, 0.5629], ["C", 0.5004, 0.8329, 0.5641], ["C", 0.4983, 0.3328, 0.5632], ["C", 0.6689, 0.6685, 0.5644], ["C", 0.835, 0.001, 0.5653], ["C", 0.6668, 0.1673, 0.5642], ["C", 0.8321, 0.4961, 0.5651], ["C", 0.0012, 0.8312, 0.565], ["C", 0.0003, 0.3329, 0.5643], ["Si", 0.166, 0.6664, 0.5239], ["Si", 0.3316, 0.9998, 0.5237], ["Si", 0.1662, 0.1666, 0.5245], ["Si", 0.3332, 0.4999, 0.5236], ["Si", 0.5005, 0.8326, 0.5234], ["Si", 0.4996, 0.3336, 0.5238], ["Si", 0.668, 0.6676, 0.5246], ["Si", 0.8344, 0.0002, 0.5252], ["Si", 0.6679, 0.1677, 0.5236], ["Si", 0.833, 0.4996, 0.5248], ["Si", 0.9996, 0.8326, 0.525], ["Si", 1.0, 0.3328, 0.5245], ["C", 0.1667, 0.5, 0.5109], ["C", 0.3333, 0.8333, 0.5109], ["C", 0.1667, 1.0, 0.5109], ["C", 0.3333, 0.3333, 0.5109], ["C", 0.5, 0.6667, 0.5109], ["C", 0.5, 0.1667, 0.5109], ["C", 0.6667, 0.5, 0.5109], ["C", 0.8333, 0.8333, 0.5109], ["C", 0.6667, 1.0, 0.5109], ["C", 0.8333, 0.3333, 0.5109], ["C", 0.0, 0.6667, 0.5109], ["C", 0.0, 0.1667, 0.5109], ["Si", 0.1667, 0.5, 0.471], ["Si", 0.3333, 0.8333, 0.471], ["Si", 0.1667, 1.0, 0.471], ["Si", 0.3333, 0.3333, 0.471], ["Si", 0.5, 0.6667, 0.471], ["Si", 0.5, 0.1667, 0.471], ["Si", 0.6667, 0.5, 0.471], ["Si", 0.8333, 0.8333, 0.471], ["Si", 0.6667, 1.0, 0.471], ["Si", 0.8333, 0.3333, 0.471], ["Si", 0.0, 0.6667, 0.471], ["Si", 0.0, 0.1667, 0.471], ["C", 0.1667, 0.6667, 0.4577], ["C", 0.3333, 0.0, 0.4577], ["C", 0.1667, 0.1667, 0.4577], ["C", 0.3333, 0.5, 0.4577], ["C", 0.5, 0.8333, 0.4577], ["C", 0.5, 0.3333, 0.4577], ["C", 0.6667, 0.6667, 0.4577], ["C", 0.8333, 0.0, 0.4577], ["C", 0.6667, 0.1667, 0.4577], ["C", 0.8333, 0.5, 0.4577], ["C", 0.0, 0.8333, 0.4577], ["C", 0.0, 0.3333, 0.4577], ["Si", 0.1667, 0.6667, 0.418], ["Si", 0.3333, 0.0, 0.418], ["Si", 0.1667, 0.1667, 0.418], ["Si", 0.3333, 0.5, 0.418], ["Si", 0.5, 0.8333, 0.418], ["Si", 0.5, 0.3333, 0.418], ["Si", 0.6667, 0.6667, 0.418], ["Si", 0.8333, 0.0, 0.418], ["Si", 0.6667, 0.1667, 0.418], ["Si", 0.8333, 0.5, 0.418], ["Si", 0.0, 0.8333, 0.418], ["Si", 0.0, 0.3333, 0.418], ["C", 1.0, 0.5, 0.4049], ["C", 0.1667, 0.8333, 0.4049], ["C", 0.0, 0.0, 0.4049], ["C", 0.1667, 0.3333, 0.4049], ["C", 0.3333, 0.6667, 0.4049], ["C", 0.3333, 0.1667, 0.4049], ["C", 0.5, 0.5, 0.4049], ["C", 0.6667, 0.8333, 0.4049], ["C", 0.5, 1.0, 0.4049], ["C", 0.6667, 0.3333, 0.4049], ["C", 0.8333, 0.6667, 0.4049], ["C", 0.8333, 0.1667, 0.4049], ["Si", 1.0, 0.5, 0.365], ["Si", 0.1667, 0.8333, 0.365], ["Si", 0.0, 0.0, 0.365], ["Si", 0.1667, 0.3333, 0.365], ["Si", 0.3333, 0.6667, 0.365], ["Si", 0.3333, 0.1667, 0.365], ["Si", 0.5, 0.5, 0.365], ["Si", 0.6667, 0.8333, 0.365], ["Si", 0.5, 1.0, 0.365], ["Si", 0.6667, 0.3333, 0.365], ["Si", 0.8333, 0.6667, 0.365], ["Si", 0.8333, 0.1667, 0.365], ["C", 0.1667, 0.6667, 0.3517], ["C", 0.3333, 0.0, 0.3517], ["C", 0.1667, 0.1667, 0.3517], ["C", 0.3333, 0.5, 0.3517], ["C", 0.5, 0.8333, 0.3517], ["C", 0.5, 0.3333, 0.3517], ["C", 0.6667, 0.6667, 0.3517], ["C", 0.8333, 0.0, 0.3517], ["C", 0.6667, 0.1667, 0.3517], ["C", 0.8333, 0.5, 0.3517], ["C", 0.0, 0.8333, 0.3517], ["C", 0.0, 0.3333, 0.3517], ["H", 0.1667, 0.6667, 0.3292], ["H", 0.3333, 0.0, 0.3292], ["H", 0.1667, 0.1667, 0.3292], ["H", 0.3333, 0.5, 0.3292], ["H", 0.5, 0.8333, 0.3292], ["H", 0.5, 0.3333, 0.3292], ["H", 0.6667, 0.6667, 0.3292], ["H", 0.8333, 0.0, 0.3292], ["H", 0.6667, 0.1667, 0.3292], ["H", 0.8333, 0.5, 0.3292], ["H", 0.0, 0.8333, 0.3292], ["H", 0.0, 0.3333, 0.3292], ["Si", 0.0042, 0.4968, 0.9992], ["Si", 0.1732, 0.8365, 0.9972], ["Si", 0.9941, 0.9987, 0.9991], ["Si", 0.1627, 0.3302, 0.9992], ["Si", 0.3376, 0.6741, 0.9987], ["Si", 0.3327, 0.1681, 0.9982], ["Si", 0.4984, 0.5, 0.0006], ["Si", 0.6643, 0.8306, 0.0028], ["Si", 0.5023, 0.0064, 0.0024], ["Si", 0.6722, 0.3381, 0.9998], ["Si", 0.8292, 0.6673, 0.999], ["Si", 0.8321, 0.166, 0.0014], ["C", 0.1684, 0.6683, 0.0117], ["C", 0.3323, 0.0019, 0.0132], ["C", 0.1644, 0.1646, 0.0122], ["C", 0.331, 0.5015, 0.0118], ["C", 0.5004, 0.8364, 0.0142], ["C", 0.5003, 0.3337, 0.0126], ["C", 0.6651, 0.6647, 0.0144], ["C", 0.8314, 0.9991, 0.0141], ["C", 0.6693, 0.1708, 0.0141], ["C", 0.8389, 0.5049, 0.0124], ["C", 0.0014, 0.8336, 0.0108], ["C", 0.999, 0.3315, 0.0138], ["Si", 0.1669, 0.6672, 0.0522], ["Si", 0.3323, 0.0002, 0.0528], ["Si", 0.1663, 0.1661, 0.0524], ["Si", 0.3325, 0.5003, 0.0524], ["Si", 0.4996, 0.8335, 0.0535], ["Si", 0.4998, 0.333, 0.0526], ["Si", 0.6666, 0.6658, 0.0536], ["Si", 0.8336, 0.0002, 0.0535], ["Si", 0.6673, 0.1677, 0.0535], ["Si", 0.8347, 0.5013, 0.0525], ["Si", 0.0008, 0.8334, 0.052], ["Si", 0.9999, 0.3331, 0.0532], ["C", 0.1667, 0.5, 0.0662], ["C", 0.3333, 0.8333, 0.0662], ["C", 0.1667, 1.0, 0.0662], ["C", 0.3333, 0.3333, 0.0662], ["C", 0.5, 0.6667, 0.0662], ["C", 0.5, 0.1667, 0.0662], ["C", 0.6667, 0.5, 0.0662], ["C", 0.8333, 0.8333, 0.0662], ["C", 0.6667, 1.0, 0.0662], ["C", 0.8333, 0.3333, 0.0662], ["C", 0.0, 0.6667, 0.0662], ["C", 0.0, 0.1667, 0.0662], ["Si", 0.1667, 0.5, 0.106], ["Si", 0.3333, 0.8333, 0.106], ["Si", 0.1667, 1.0, 0.106], ["Si", 0.3333, 0.3333, 0.106], ["Si", 0.5, 0.6667, 0.106], ["Si", 0.5, 0.1667, 0.106], ["Si", 0.6667, 0.5, 0.106], ["Si", 0.8333, 0.8333, 0.106], ["Si", 0.6667, 1.0, 0.106], ["Si", 0.8333, 0.3333, 0.106], ["Si", 0.0, 0.6667, 0.106], ["Si", 0.0, 0.1667, 0.106], ["C", 0.1667, 0.6667, 0.1193], ["C", 0.3333, 0.0, 0.1193], ["C", 0.1667, 0.1667, 0.1193], ["C", 0.3333, 0.5, 0.1193], ["C", 0.5, 0.8333, 0.1193], ["C", 0.5, 0.3333, 0.1193], ["C", 0.6667, 0.6667, 0.1193], ["C", 0.8333, 0.0, 0.1193], ["C", 0.6667, 0.1667, 0.1193], ["C", 0.8333, 0.5, 0.1193], ["C", 0.0, 0.8333, 0.1193], ["C", 0.0, 0.3333, 0.1193], ["Si", 0.1667, 0.6667, 0.1591], ["Si", 0.3333, 0.0, 0.1591], ["Si", 0.1667, 0.1667, 0.1591], ["Si", 0.3333, 0.5, 0.1591], ["Si", 0.5, 0.8333, 0.1591], ["Si", 0.5, 0.3333, 0.1591], ["Si", 0.6667, 0.6667, 0.1591], ["Si", 0.8333, 0.0, 0.1591], ["Si", 0.6667, 0.1667, 0.1591], ["Si", 0.8333, 0.5, 0.1591], ["Si", 0.0, 0.8333, 0.1591], ["Si", 0.0, 0.3333, 0.1591], ["C", 1.0, 0.5, 0.1722], ["C", 0.1667, 0.8333, 0.1722], ["C", 0.0, 0.0, 0.1722], ["C", 0.1667, 0.3333, 0.1722], ["C", 0.3333, 0.6667, 0.1722], ["C", 0.3333, 0.1667, 0.1722], ["C", 0.5, 0.5, 0.1722], ["C", 0.6667, 0.8333, 0.1722], ["C", 0.5, 1.0, 0.1722], ["C", 0.6667, 0.3333, 0.1722], ["C", 0.8333, 0.6667, 0.1722], ["C", 0.8333, 0.1667, 0.1722], ["Si", 1.0, 0.5, 0.2121], ["Si", 0.1667, 0.8333, 0.2121], ["Si", 0.0, 0.0, 0.2121], ["Si", 0.1667, 0.3333, 0.2121], ["Si", 0.3333, 0.6667, 0.2121], ["Si", 0.3333, 0.1667, 0.2121], ["Si", 0.5, 0.5, 0.2121], ["Si", 0.6667, 0.8333, 0.2121], ["Si", 0.5, 1.0, 0.2121], ["Si", 0.6667, 0.3333, 0.2121], ["Si", 0.8333, 0.6667, 0.2121], ["Si", 0.8333, 0.1667, 0.2121], ["C", 0.1667, 0.6667, 0.2254], ["C", 0.3333, 0.0, 0.2254], ["C", 0.1667, 0.1667, 0.2254], ["C", 0.3333, 0.5, 0.2254], ["C", 0.5, 0.8333, 0.2254], ["C", 0.5, 0.3333, 0.2254], ["C", 0.6667, 0.6667, 0.2254], ["C", 0.8333, 0.0, 0.2254], ["C", 0.6667, 0.1667, 0.2254], ["C", 0.8333, 0.5, 0.2254], ["C", 0.0, 0.8333, 0.2254], ["C", 0.0, 0.3333, 0.2254], ["H", 0.1667, 0.6667, 0.2479], ["H", 0.3333, 0.0, 0.2479], ["H", 0.1667, 0.1667, 0.2479], ["H", 0.3333, 0.5, 0.2479], ["H", 0.5, 0.8333, 0.2479], ["H", 0.5, 0.3333, 0.2479], ["H", 0.6667, 0.6667, 0.2479], ["H", 0.8333, 0.0, 0.2479], ["H", 0.6667, 0.1667, 0.2479], ["H", 0.8333, 0.5, 0.2479], ["H", 0.0, 0.8333, 0.2479], ["H", 0.0, 0.3333, 0.2479], ["O", 0.9196, 0.0225, 0.8048], ["O", 0.1223, 0.9525, 0.8858], ["Ca", 0.9701, 0.7008, 0.7163], ["Ca", 0.998, 0.1644, 0.6386], ["O", 0.0894, 0.0838, 0.6747], ["Ca", 0.6651, 0.8674, 0.8787], ["O", 0.1414, 0.3176, 0.9654], ["Ta", 0.0557, 0.2207, 0.8157], ["O", 0.659, 0.0184, 0.7811], ["O", 0.9401, 0.1279, 0.9191], ["O", 0.2258, 0.5238, 0.856], ["Ta", 0.3505, 0.5122, 0.6356], ["O", 0.9473, 0.3118, 0.8175], ["O", 0.0261, 0.5213, 0.6115], ["O", 0.8051, 0.9756, 0.6641], ["O", 0.6896, 0.3465, 0.9662], ["O", 0.0183, 0.0011, 0.6131], ["O", 0.492, 0.6581, 0.6584], ["O", 0.8744, 0.3482, 0.9172], ["Ta", 0.0215, 0.2349, 0.7406], ["O", 0.1184, 0.2718, 0.7773], ["O", 0.3599, 0.7136, 0.9647], ["O", 0.0108, 0.4761, 0.9648], ["O", 0.7524, 0.7728, 0.7855], ["O", 0.1997, 0.889, 0.703], ["Ca", 0.2054, 0.9881, 0.6505], ["O", 0.4675, 0.1722, 0.8376], ["Ca", 0.3391, 0.9754, 0.8675], ["Ca", 0.9519, 0.4834, 0.7824], ["Ta", 0.6977, 0.9069, 0.8043], ["O", 0.9652, 0.9885, 0.9644], ["O", 0.0234, 0.1366, 0.8553], ["O", 0.83, 0.6547, 0.613], ["Ca", 0.2755, 0.0896, 0.7326], ["O", 0.3242, 0.8164, 0.6615], ["O", 0.8571, 0.1148, 0.7145], ["O", 0.3016, 0.8362, 0.8295], ["Ta", 0.1683, 0.6676, 0.6414], ["Ta", 0.3629, 0.8581, 0.7082], ["O", 0.821, 0.8203, 0.8566], ["O", 0.4437, 0.1512, 0.6625], ["O", 0.5255, 0.5308, 0.7346], ["Ta", 0.3248, 0.6776, 0.8281], ["O", 0.5018, 0.7304, 0.8091], ["Ca", 0.8683, 0.5258, 0.938], ["Ca", 0.1545, 0.0059, 0.9347], ["O", 0.8954, 0.3006, 0.7532], ["O", 0.6867, 0.9918, 0.8379], ["Ca", 0.5823, 0.9246, 0.6514], ["Ta", 0.9368, 0.7952, 0.7942], ["Ca", 0.5254, 0.2436, 0.9355], ["Ta", 0.6333, 0.6309, 0.9373], ["Ta", 0.9213, 0.9899, 0.6958], ["O", 0.3302, 0.6599, 0.6106], ["Ta", 0.0113, 0.957, 0.8559], ["Ta", 0.4893, 0.3092, 0.6417], ["Ca", 0.8305, 0.4705, 0.6378], ["O", 0.8516, 0.791, 0.6956], ["Ta", 0.6044, 0.4309, 0.7542], ["O", 0.4668, 0.4301, 0.7849], ["Ca", 0.3855, 0.5219, 0.6993], ["O", 0.5029, 0.0175, 0.968], ["O", 0.6651, 0.8228, 0.9682], ["O", 0.4367, 0.7633, 0.8669], ["O", 0.339, 0.1728, 0.612], ["O", 0.17, 0.4299, 0.9117], ["O", 0.3313, 0.1696, 0.964], ["O", 0.1852, 0.3511, 0.6108], ["O", 0.1768, 0.3793, 0.723], ["O", 0.8037, 0.6639, 0.9644], ["O", 0.4854, 0.6234, 0.9103], ["Ca", 0.2785, 0.8808, 0.7833], ["O", 0.2674, 0.7272, 0.911], ["O", 0.8053, 0.5334, 0.7488], ["O", 0.6451, 0.4638, 0.6597], ["O", 0.3079, 0.1053, 0.7824], ["O", 0.8279, 0.1801, 0.613], ["O", 0.0539, 0.8087, 0.764], ["O", 0.0199, 0.6424, 0.6644], ["O", 0.7769, 0.8216, 0.9196], ["O", 0.2594, 0.2795, 0.8237], ["O", 0.5527, 0.9761, 0.6963], ["O", 0.2162, 0.6066, 0.7945], ["O", 0.401, 0.9576, 0.7431], ["O", 0.3486, 0.3606, 0.6577], ["Ca", 0.7354, 0.7281, 0.6481], ["Ta", 0.7934, 0.9818, 0.9417], ["O", 0.6546, 0.8311, 0.6129], ["O", 0.3343, 0.6821, 0.7221], ["O", 0.194, 0.5111, 0.6564], ["O", 0.8973, 0.626, 0.809], ["O", 0.6349, 0.317, 0.6118], ["Ta", 0.3141, 0.6018, 0.8926], ["Ca", 0.3617, 0.547, 0.7643], ["Ca", 0.6582, 0.1301, 0.7352], ["O", 0.0448, 0.0629, 0.7326], ["O", 0.5041, 0.5131, 0.966], ["O", 0.3807, 0.0158, 0.9167], ["O", 0.4906, 0.492, 0.6104], ["O", 0.085, 0.9163, 0.823], ["Ca", 0.6864, 0.1949, 0.8186], ["O", 0.6022, 0.9391, 0.9245], ["O", 0.1989, 0.8489, 0.9623], ["O", 0.8306, 0.1535, 0.9662], ["Ta", 0.4, 0.8778, 0.9394], ["Ta", 0.0101, 0.3238, 0.9359], ["Ta", 0.413, 0.2537, 0.8067], ["O", 0.6137, 0.313, 0.7898], ["O", 0.1802, 0.8204, 0.613], ["O", 0.6544, 0.4943, 0.9189], ["O", 0.5299, 0.2657, 0.7327]]}, "structure_after_r2scan": {"lattice_angstrom": [[9.228, 5.328, 0.0], [-9.228, 5.328, 0.0], [0.0, 0.0, 47.489]], "sites_fractional": [["Si", 0.0026, 0.4997, 0.577], ["Si", 0.1641, 0.8277, 0.5783], ["Si", 0.0016, 0.9981, 0.5797], ["Si", 0.1676, 0.334, 0.5767], ["Si", 0.3305, 0.6644, 0.5758], ["Si", 0.331, 0.1692, 0.5776], ["Si", 0.5006, 0.5003, 0.5756], ["Si", 0.6686, 0.8341, 0.5796], ["Si", 0.4988, 0.9994, 0.5697], ["Si", 0.6582, 0.3293, 0.5773], ["Si", 0.832, 0.664, 0.5793], ["Si", 0.833, 0.167, 0.5793], ["C", 0.1666, 0.6665, 0.5632], ["C", 0.3302, 0.999, 0.5649], ["C", 0.1652, 0.1656, 0.5641], ["C", 0.3341, 0.5009, 0.563], ["C", 0.4997, 0.8322, 0.5642], ["C", 0.4972, 0.3323, 0.5631], ["C", 0.6678, 0.6678, 0.5645], ["C", 0.8341, 0.0001, 0.5655], ["C", 0.6659, 0.1666, 0.564], ["C", 0.8309, 0.4957, 0.5651], ["C", 0.9999, 0.8309, 0.5652], ["C", 0.9995, 0.3324, 0.5642], ["Si", 0.1659, 0.6662, 0.5239], ["Si", 0.3317, 0.9997, 0.5237], ["Si", 0.166, 0.1665, 0.5245], ["Si", 0.333, 0.4998, 0.5237], ["Si", 0.5004, 0.8327, 0.5235], ["Si", 0.4994, 0.3336, 0.5238], ["Si", 0.6679, 0.6675, 0.5247], ["Si", 0.8343, 1.0, 0.5253], ["Si", 0.6676, 0.1673, 0.5235], ["Si", 0.8326, 0.4993, 0.5248], ["Si", 0.9994, 0.8325, 0.5251], ["Si", 0.9998, 0.3326, 0.5245], ["C", 0.1667, 0.5, 0.5109], ["C", 0.3333, 0.8333, 0.5109], ["C", 0.1667, 1.0, 0.5109], ["C", 0.3333, 0.3333, 0.5109], ["C", 0.5, 0.6667, 0.5109], ["C", 0.5, 0.1667, 0.5109], ["C", 0.6667, 0.5, 0.5109], ["C", 0.8333, 0.8333, 0.5109], ["C", 0.6667, 1.0, 0.5109], ["C", 0.8333, 0.3333, 0.5109], ["C", 0.0, 0.6667, 0.5109], ["C", 0.0, 0.1667, 0.5109], ["Si", 0.1667, 0.5, 0.471], ["Si", 0.3333, 0.8333, 0.471], ["Si", 0.1667, 1.0, 0.471], ["Si", 0.3333, 0.3333, 0.471], ["Si", 0.5, 0.6667, 0.471], ["Si", 0.5, 0.1667, 0.471], ["Si", 0.6667, 0.5, 0.471], ["Si", 0.8333, 0.8333, 0.471], ["Si", 0.6667, 1.0, 0.471], ["Si", 0.8333, 0.3333, 0.471], ["Si", 0.0, 0.6667, 0.471], ["Si", 0.0, 0.1667, 0.471], ["C", 0.1667, 0.6667, 0.4577], ["C", 0.3333, 0.0, 0.4577], ["C", 0.1667, 0.1667, 0.4577], ["C", 0.3333, 0.5, 0.4577], ["C", 0.5, 0.8333, 0.4577], ["C", 0.5, 0.3333, 0.4577], ["C", 0.6667, 0.6667, 0.4577], ["C", 0.8333, 0.0, 0.4577], ["C", 0.6667, 0.1667, 0.4577], ["C", 0.8333, 0.5, 0.4577], ["C", 0.0, 0.8333, 0.4577], ["C", 0.0, 0.3333, 0.4577], ["Si", 0.1667, 0.6667, 0.418], ["Si", 0.3333, 0.0, 0.418], ["Si", 0.1667, 0.1667, 0.418], ["Si", 0.3333, 0.5, 0.418], ["Si", 0.5, 0.8333, 0.418], ["Si", 0.5, 0.3333, 0.418], ["Si", 0.6667, 0.6667, 0.418], ["Si", 0.8333, 0.0, 0.418], ["Si", 0.6667, 0.1667, 0.418], ["Si", 0.8333, 0.5, 0.418], ["Si", 0.0, 0.8333, 0.418], ["Si", 0.0, 0.3333, 0.418], ["C", 1.0, 0.5, 0.4049], ["C", 0.1667, 0.8333, 0.4049], ["C", 0.0, 0.0, 0.4049], ["C", 0.1667, 0.3333, 0.4049], ["C", 0.3333, 0.6667, 0.4049], ["C", 0.3333, 0.1667, 0.4049], ["C", 0.5, 0.5, 0.4049], ["C", 0.6667, 0.8333, 0.4049], ["C", 0.5, 1.0, 0.4049], ["C", 0.6667, 0.3333, 0.4049], ["C", 0.8333, 0.6667, 0.4049], ["C", 0.8333, 0.1667, 0.4049], ["Si", 1.0, 0.5, 0.365], ["Si", 0.1667, 0.8333, 0.365], ["Si", 0.0, 0.0, 0.365], ["Si", 0.1667, 0.3333, 0.365], ["Si", 0.3333, 0.6667, 0.365], ["Si", 0.3333, 0.1667, 0.365], ["Si", 0.5, 0.5, 0.365], ["Si", 0.6667, 0.8333, 0.365], ["Si", 0.5, 1.0, 0.365], ["Si", 0.6667, 0.3333, 0.365], ["Si", 0.8333, 0.6667, 0.365], ["Si", 0.8333, 0.1667, 0.365], ["C", 0.1667, 0.6667, 0.3517], ["C", 0.3333, 0.0, 0.3517], ["C", 0.1667, 0.1667, 0.3517], ["C", 0.3333, 0.5, 0.3517], ["C", 0.5, 0.8333, 0.3517], ["C", 0.5, 0.3333, 0.3517], ["C", 0.6667, 0.6667, 0.3517], ["C", 0.8333, 0.0, 0.3517], ["C", 0.6667, 0.1667, 0.3517], ["C", 0.8333, 0.5, 0.3517], ["C", 0.0, 0.8333, 0.3517], ["C", 0.0, 0.3333, 0.3517], ["H", 0.1667, 0.6667, 0.3292], ["H", 0.3333, 0.0, 0.3292], ["H", 0.1667, 0.1667, 0.3292], ["H", 0.3333, 0.5, 0.3292], ["H", 0.5, 0.8333, 0.3292], ["H", 0.5, 0.3333, 0.3292], ["H", 0.6667, 0.6667, 0.3292], ["H", 0.8333, 0.0, 0.3292], ["H", 0.6667, 0.1667, 0.3292], ["H", 0.8333, 0.5, 0.3292], ["H", 0.0, 0.8333, 0.3292], ["H", 0.0, 0.3333, 0.3292], ["Si", 0.0044, 0.4967, 0.9992], ["Si", 0.1734, 0.8362, 0.9976], ["Si", 0.9951, 0.9994, 0.9991], ["Si", 0.164, 0.331, 0.9994], ["Si", 0.3382, 0.6748, 0.9987], ["Si", 0.3303, 0.1665, 0.9986], ["Si", 0.4993, 0.5005, 0.0004], ["Si", 0.6653, 0.8314, 0.0026], ["Si", 0.5027, 0.0066, 0.0028], ["Si", 0.6714, 0.3369, 0.9996], ["Si", 0.8307, 0.6678, 0.9992], ["Si", 0.8328, 0.1666, 0.0014], ["C", 0.1684, 0.6678, 0.0117], ["C", 0.3327, 0.0018, 0.0134], ["C", 0.1642, 0.1652, 0.0126], ["C", 0.3325, 0.5024, 0.0116], ["C", 0.5015, 0.8367, 0.0141], ["C", 0.4999, 0.3333, 0.0123], ["C", 0.6659, 0.6653, 0.0141], ["C", 0.832, 0.9995, 0.014], ["C", 0.6699, 0.1711, 0.0141], ["C", 0.8386, 0.5041, 0.0122], ["C", 0.0021, 0.8342, 0.0109], ["C", 0.9998, 0.3319, 0.0138], ["Si", 0.1669, 0.667, 0.0522], ["Si", 0.3323, 0.0001, 0.0529], ["Si", 0.166, 0.166, 0.0525], ["Si", 0.3328, 0.5005, 0.0523], ["Si", 0.4998, 0.8335, 0.0535], ["Si", 0.4997, 0.3329, 0.0524], ["Si", 0.6666, 0.6659, 0.0534], ["Si", 0.8335, 0.0002, 0.0534], ["Si", 0.6675, 0.1678, 0.0535], ["Si", 0.8346, 0.5011, 0.0524], ["Si", 0.001, 0.8334, 0.052], ["Si", 0.9998, 0.333, 0.0532], ["C", 0.1667, 0.5, 0.0662], ["C", 0.3333, 0.8333, 0.0662], ["C", 0.1667, 1.0, 0.0662], ["C", 0.3333, 0.3333, 0.0662], ["C", 0.5, 0.6667, 0.0662], ["C", 0.5, 0.1667, 0.0662], ["C", 0.6667, 0.5, 0.0662], ["C", 0.8333, 0.8333, 0.0662], ["C", 0.6667, 1.0, 0.0662], ["C", 0.8333, 0.3333, 0.0662], ["C", 0.0, 0.6667, 0.0662], ["C", 0.0, 0.1667, 0.0662], ["Si", 0.1667, 0.5, 0.106], ["Si", 0.3333, 0.8333, 0.106], ["Si", 0.1667, 1.0, 0.106], ["Si", 0.3333, 0.3333, 0.106], ["Si", 0.5, 0.6667, 0.106], ["Si", 0.5, 0.1667, 0.106], ["Si", 0.6667, 0.5, 0.106], ["Si", 0.8333, 0.8333, 0.106], ["Si", 0.6667, 1.0, 0.106], ["Si", 0.8333, 0.3333, 0.106], ["Si", 0.0, 0.6667, 0.106], ["Si", 0.0, 0.1667, 0.106], ["C", 0.1667, 0.6667, 0.1193], ["C", 0.3333, 0.0, 0.1193], ["C", 0.1667, 0.1667, 0.1193], ["C", 0.3333, 0.5, 0.1193], ["C", 0.5, 0.8333, 0.1193], ["C", 0.5, 0.3333, 0.1193], ["C", 0.6667, 0.6667, 0.1193], ["C", 0.8333, 0.0, 0.1193], ["C", 0.6667, 0.1667, 0.1193], ["C", 0.8333, 0.5, 0.1193], ["C", 0.0, 0.8333, 0.1193], ["C", 0.0, 0.3333, 0.1193], ["Si", 0.1667, 0.6667, 0.1591], ["Si", 0.3333, 0.0, 0.1591], ["Si", 0.1667, 0.1667, 0.1591], ["Si", 0.3333, 0.5, 0.1591], ["Si", 0.5, 0.8333, 0.1591], ["Si", 0.5, 0.3333, 0.1591], ["Si", 0.6667, 0.6667, 0.1591], ["Si", 0.8333, 0.0, 0.1591], ["Si", 0.6667, 0.1667, 0.1591], ["Si", 0.8333, 0.5, 0.1591], ["Si", 0.0, 0.8333, 0.1591], ["Si", 0.0, 0.3333, 0.1591], ["C", 1.0, 0.5, 0.1722], ["C", 0.1667, 0.8333, 0.1722], ["C", 0.0, 0.0, 0.1722], ["C", 0.1667, 0.3333, 0.1722], ["C", 0.3333, 0.6667, 0.1722], ["C", 0.3333, 0.1667, 0.1722], ["C", 0.5, 0.5, 0.1722], ["C", 0.6667, 0.8333, 0.1722], ["C", 0.5, 1.0, 0.1722], ["C", 0.6667, 0.3333, 0.1722], ["C", 0.8333, 0.6667, 0.1722], ["C", 0.8333, 0.1667, 0.1722], ["Si", 1.0, 0.5, 0.2121], ["Si", 0.1667, 0.8333, 0.2121], ["Si", 0.0, 0.0, 0.2121], ["Si", 0.1667, 0.3333, 0.2121], ["Si", 0.3333, 0.6667, 0.2121], ["Si", 0.3333, 0.1667, 0.2121], ["Si", 0.5, 0.5, 0.2121], ["Si", 0.6667, 0.8333, 0.2121], ["Si", 0.5, 1.0, 0.2121], ["Si", 0.6667, 0.3333, 0.2121], ["Si", 0.8333, 0.6667, 0.2121], ["Si", 0.8333, 0.1667, 0.2121], ["C", 0.1667, 0.6667, 0.2254], ["C", 0.3333, 0.0, 0.2254], ["C", 0.1667, 0.1667, 0.2254], ["C", 0.3333, 0.5, 0.2254], ["C", 0.5, 0.8333, 0.2254], ["C", 0.5, 0.3333, 0.2254], ["C", 0.6667, 0.6667, 0.2254], ["C", 0.8333, 0.0, 0.2254], ["C", 0.6667, 0.1667, 0.2254], ["C", 0.8333, 0.5, 0.2254], ["C", 0.0, 0.8333, 0.2254], ["C", 0.0, 0.3333, 0.2254], ["H", 0.1667, 0.6667, 0.2479], ["H", 0.3333, 0.0, 0.2479], ["H", 0.1667, 0.1667, 0.2479], ["H", 0.3333, 0.5, 0.2479], ["H", 0.5, 0.8333, 0.2479], ["H", 0.5, 0.3333, 0.2479], ["H", 0.6667, 0.6667, 0.2479], ["H", 0.8333, 0.0, 0.2479], ["H", 0.6667, 0.1667, 0.2479], ["H", 0.8333, 0.5, 0.2479], ["H", 0.0, 0.8333, 0.2479], ["H", 0.0, 0.3333, 0.2479], ["O", 0.9141, 0.0633, 0.7905], ["O", 0.1291, 0.9166, 0.8785], ["Ca", 0.9688, 0.6889, 0.7132], ["Ca", 0.994, 0.1643, 0.6388], ["O", 0.0845, 0.0894, 0.6767], ["Ca", 0.6906, 0.8764, 0.8758], ["O", 0.1453, 0.32, 0.9655], ["Ta", 0.05, 0.2094, 0.8166], ["O", 0.622, 0.9902, 0.7786], ["O", 0.9466, 0.1327, 0.9191], ["O", 0.2498, 0.5353, 0.8562], ["Ta", 0.3508, 0.512, 0.6351], ["O", 0.9592, 0.3111, 0.8252], ["O", 0.0231, 0.5195, 0.6112], ["O", 0.801, 0.9797, 0.6657], ["O", 0.686, 0.344, 0.9659], ["O", 0.0157, 0.001, 0.6135], ["O", 0.4858, 0.6534, 0.659], ["O", 0.8849, 0.3535, 0.9163], ["Ta", 0.9896, 0.2024, 0.7482], ["O", 0.1248, 0.3167, 0.7811], ["O", 0.3618, 0.7159, 0.9647], ["O", 0.0117, 0.4765, 0.9647], ["O", 0.7646, 0.7727, 0.7877], ["O", 0.1865, 0.8876, 0.7005], ["Ca", 0.194, 0.9886, 0.6495], ["O", 0.4699, 0.1673, 0.8345], ["Ca", 0.3647, 0.9757, 0.8686], ["Ca", 0.0058, 0.4661, 0.787], ["Ta", 0.7032, 0.9104, 0.8005], ["O", 0.9681, 0.9898, 0.9645], ["O", 0.9979, 0.0656, 0.8475], ["O", 0.8271, 0.6526, 0.6131], ["Ca", 0.2661, 0.0857, 0.7303], ["O", 0.3171, 0.8138, 0.6609], ["O", 0.8351, 0.0925, 0.7197], ["O", 0.3159, 0.8474, 0.8293], ["Ta", 0.1633, 0.6644, 0.6408], ["Ta", 0.3453, 0.8501, 0.7072], ["O", 0.8148, 0.7712, 0.8606], ["O", 0.4368, 0.1455, 0.662], ["O", 0.468, 0.4915, 0.7319], ["Ta", 0.3499, 0.6942, 0.8296], ["O", 0.524, 0.7311, 0.8128], ["Ca", 0.8653, 0.5202, 0.9379], ["Ca", 0.1497, 0.9922, 0.9346], ["O", 0.8625, 0.2723, 0.7603], ["O", 0.7123, 0.0008, 0.8342], ["Ca", 0.5746, 0.9175, 0.6517], ["Ta", 0.8814, 0.6822, 0.7854], ["Ca", 0.5121, 0.2543, 0.9367], ["Ta", 0.6411, 0.6368, 0.9376], ["Ta", 0.9139, 0.9884, 0.6974], ["O", 0.3275, 0.6592, 0.6107], ["Ta", 0.9988, 0.8903, 0.85], ["Ta", 0.4849, 0.305, 0.6416], ["Ca", 0.8258, 0.4645, 0.637], ["O", 0.8527, 0.7917, 0.6955], ["Ta", 0.5673, 0.4143, 0.7518], ["O", 0.4453, 0.4141, 0.7838], ["Ca", 0.3207, 0.4909, 0.6983], ["O", 0.505, 0.0201, 0.9685], ["O", 0.668, 0.824, 0.9678], ["O", 0.4526, 0.783, 0.8683], ["O", 0.336, 0.172, 0.6118], ["O", 0.1803, 0.4392, 0.912], ["O", 0.3204, 0.1625, 0.9644], ["O", 0.1817, 0.3491, 0.6109], ["O", 0.1305, 0.3511, 0.7272], ["O", 0.809, 0.6656, 0.9643], ["O", 0.4942, 0.6297, 0.9108], ["Ca", 0.2547, 0.8615, 0.7838], ["O", 0.2756, 0.7352, 0.9108], ["O", 0.7646, 0.5646, 0.7507], ["O", 0.6427, 0.4598, 0.6592], ["O", 0.2748, 0.0844, 0.782], ["O", 0.8261, 0.1788, 0.6128], ["O", 0.0391, 0.7139, 0.7623], ["O", 0.0132, 0.6346, 0.664], ["O", 0.7849, 0.8273, 0.9197], ["O", 0.2503, 0.2631, 0.8247], ["O", 0.5386, 0.9605, 0.6971], ["O", 0.2417, 0.624, 0.7956], ["O", 0.3762, 0.9486, 0.7419], ["O", 0.3418, 0.3554, 0.657], ["Ca", 0.7307, 0.7237, 0.6481], ["Ta", 0.7966, 0.9864, 0.9415], ["O", 0.6532, 0.8295, 0.6131], ["O", 0.2955, 0.6661, 0.7199], ["O", 0.1897, 0.5076, 0.6562], ["O", 0.8414, 0.522, 0.8055], ["O", 0.6307, 0.3131, 0.6115], ["Ta", 0.3258, 0.6107, 0.8934], ["Ca", 0.3258, 0.5187, 0.7638], ["Ca", 0.6334, 0.1142, 0.7367], ["O", 0.0351, 0.0508, 0.7351], ["O", 0.5079, 0.513, 0.9655], ["O", 0.3805, 0.0213, 0.9179], ["O", 0.4901, 0.4914, 0.6105], ["O", 0.0243, 0.8253, 0.8141], ["Ca", 0.6951, 0.2107, 0.8126], ["O", 0.6056, 0.9437, 0.9248], ["O", 0.198, 0.8471, 0.9627], ["O", 0.8332, 0.1557, 0.9661], ["Ta", 0.4044, 0.8826, 0.9399], ["Ta", 0.0178, 0.3287, 0.9357], ["Ta", 0.3957, 0.2332, 0.8051], ["O", 0.5766, 0.2813, 0.7831], ["O", 0.1765, 0.8188, 0.613], ["O", 0.6592, 0.4996, 0.9187], ["O", 0.519, 0.26, 0.7282]]}, "definitions": "The barrier for holes is the channel's valence edge less the insulator's, and that for electrons is the insulator's conduction edge less the channel's. By our own rule, the glass's valence edge passes over one filled level for every 20 anions, which in oxides usually puts it 0.2 to 0.7 eV under the highest, and with nitrogen can put it further. Its conduction edge passes over up to as many empty levels that are spread over fewer than ten atoms.", "run_times": ["r²SCAN and HSE06 on the channel's crystal (8 atoms): 8 s on 16 vCPUs (Intel Xeon).", "melt, quench and vibrations of the glass with PET-MAD, 6 runs (99 atoms): 1,443 to 1,589 s each on 4 vCPUs (AMD EPYC).", "r²SCAN relaxation of the glass in the DFT code, 6 runs (99 atoms): 167 to 569 s each on 16 vCPUs (AMD EPYC, Intel Xeon).", "levels of the glass in the DFT code, once with HSE06 and twice with dielectric-dependent PBE0, 6 runs (99 atoms): 236 to 443 s each on 16 vCPUs (AMD EPYC, Intel Xeon).", "melt and quench of the insulator on the channel with PET-MAD, 10 runs (279 atoms): 1,014 to 1,461 s each on 16 vCPUs (AMD EPYC).", "r²SCAN relaxation of the stack in the DFT code, 10 runs (375 atoms): 269 to 430 s each on 16 vCPUs (AMD EPYC, Intel Xeon)."]}